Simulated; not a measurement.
{"material": "CoAl(110) on HfO₂(100) (polar orthorhombic hafnia structure)", "family": "metal films on oxides and halides", "design": {"metal": "CoAl(110)", "substrate": "o-HfO2(100)"}, "interface": "CoAl(110) on HfO₂(100) (polar orthorhombic hafnia structure)", "metal_structure": "caesium chloride", "model": "A clean film on a clean face, at 0 K. It is strained to a common cell with at least six of its atoms to a layer, and never to a smaller one or a multiple of that, even where the two lattices match, so it usually meets the face at many different sites. The work of adhesion is the work to part them, or twice the metal's surface energy if that is less. The contact angle follows from it by the Young–Dupré equation.", "method": "r²SCAN+rVV10 with PAW at 450 eV, in the DFT code. The learned potential PET-MAD searched for the face's reconstruction and the film's placing, and DFT relaxed the lowest that it found, with the ceramic's lower half held and the film's outer layers rigid. There is no dipole correction. Each material's crystal and surface energy, and an insulator's band edges, were calculated once beforehand, and aren't among this design's timed runs.", "check_against_measurements": {"summary": "The work of adhesion was compared with published wetting, mostly read at second hand (Harding 1970, Ogino 1973, Li 1992, Gladkikh 2015, and others). Nearly all is of liquid drops, whose works were divided by 0.78, the median ratio of the liquids' measured tensions to the calculated surface energies. On 46 pairs, changes were 0.73 J/m² off, against 0.84 for predicting none, but changes of substrate alone were no better than predicting none, and Fe, Co and Ni on silica came out about 1 J/m² too low. So the least change is supported only for a change of metal. A single contact angle, fitted to all pairs, does better, at 0.60. Pairs that reacted in the laboratory were left out, though some are allowed here, such as Ti on MgO. The angle was not scored, and the height and the barrier are unchecked. Three pairs that were found later, on Y₂O₃ and BaTiO₃, were missed by 0.4 to 0.6 J/m², and leave those figures nearly as they are. Only 16 of the listed crystals were compared, so the rest are unchecked, as are films of Sb, Bi and compounds.", "properties": {"work of adhesion": {"bar": "missed, with an error in a change of 0.73 J/m² where at most 0.45 was allowed, and 73% of signs right where 80% were needed", "least_change_taken_as_resolved": "0.8 J/m²"}}, "failed": {"a work of adhesion's change between two substrates": "an error in a change of 0.68 J/m², against a bar of 0.45 and 0.60 for predicting no change"}}, "warnings": ["The film is perfectly ordered, and none of its elements is let gather at a face. Its contact angle is only formal."], "work_of_adhesion_J_per_m2": 1.55, "work_to_part_J_per_m2": 1.55, "work_to_part_before_sides_relax_J_per_m2": 2.74, "work_to_part_by_PET_MAD_J_per_m2": 1.13, "given_back_as_sides_relax_J_per_m2": {"film": 0.19, "ceramic": 1.0}, "contact_angle_degrees": 115, "metal_surface_energy_J_per_m2": 2.67, "ceramic_surface_energy_mean_of_both_faces_J_per_m2": 1.98, "first_layer_above_highest_ceramic_atom_angstrom": 1.46, "first_layer_to_nearest_ceramic_atom": {"Al–O": {"least_angstrom": 1.78, "mean_angstrom": 2.11, "film_atoms": 9, "film_atoms_near_the_least": 6, "near_means_within_angstrom": 0.35}, "Al–Hf": {"least_angstrom": 2.83, "mean_angstrom": 3.02, "film_atoms": 9, "film_atoms_near_the_least": 8, "near_means_within_angstrom": 0.35}, "Co–O": {"least_angstrom": 1.97, "mean_angstrom": 2.37, "film_atoms": 9, "film_atoms_near_the_least": 6, "near_means_within_angstrom": 0.35}, "Co–Hf": {"least_angstrom": 2.66, "mean_angstrom": 2.89, "film_atoms": 9, "film_atoms_near_the_least": 6, "near_means_within_angstrom": 0.35}}, "in_the_top_angstrom_of_a_cell_of_the_bare_face": "2 O and 1 Hf", "area_angstrom2": 101.3, "film_principal_strains": [0.0282, -0.0254], "angle_as_laid_between_film_shortest_in_plane_bond_and_face_shortest_repeat_degrees": 0.0, "k_mesh": [5, 2, 1], "electron_barrier_with_HSE06_edges_eV": 2.17, "ceramic_HSE06_gap_on_its_mesh_eV": 6.14, "barrier_range_over_the_middle_atoms_eV": 0.71, "barrier_definition": "The bulk's HSE06 conduction edge, lined up on the electrostatic potential at the slab's middle atoms, less the slab's r²SCAN+rVV10 Fermi level. The range is the span of those atoms' line-ups. That span is between single sites of a thin, relaxed slab, and isn't the mean's error. In 173 test designs the innermost atoms alone moved the mean by at most about 0.25 eV.", "bulk_HSE06_and_r2SCAN_edges_seconds_on_16_CPUs": 103, "crystals": ["HfO₂ is indexed in Pca21, with a = 5.230 Å, b = 5.018 Å, c = 5.045 Å, as DFT relaxed it. It started from the Materials Project's entry mp-685097, which PET-MAD relaxed first.", "CoAl is indexed in Pm-3m, with a = 2.818 Å, as DFT relaxed it. It started from the Materials Project's entry mp-284, which PET-MAD relaxed first."], "structure_relaxed_by_PET_MAD": {"cell_angstrom": [[5.018, 0.0, 0.0], [0.0, 20.179, 0.0], [0.0, 0.0, 28.564]], "elements": ["O", "O", "O", "O", "O", "O", "O", "O", "Hf", "Hf", "Hf", "Hf", "Hf", "Hf", "Hf", "Hf", "O", "O", "O", "O", "O", "O", "O", "O", "O", "O", "O", "O", "O", "O", "O", "O", "Hf", "Hf", "Hf", "Hf", "Hf", "Hf", "Hf", "Hf", "O", "O", "O", "O", "O", "O", "O", "O", "O", "O", "O", "O", "O", "O", "O", "O", "Hf", "Hf", "Hf", "Hf", "Hf", "Hf", "Hf", "Hf", "O", "O", "O", "O", "O", "O", "O", "O", "O", "O", "O", "O", "O", "O", "O", "O", "Hf", "Hf", "Hf", "Hf", "Hf", "Hf", "Hf", "Hf", "O", "O", "O", "O", "O", "O", "O", "O", "Al", "Al", "Al", "Al", "Al", "Al", "Al", "Al", "Al", "Co", "Co", "Co", "Co", "Co", "Co", "Co", "Co", "Co", "Al", "Al", "Al", "Al", "Al", "Al", "Al", "Al", "Al", "Co", "Co", "Co", "Co", "Co", "Co", "Co", "Co", "Co", "Al", "Al", "Al", "Al", "Al", "Al", "Al", "Al", "Al", "Co", "Co", "Co", "Co", "Co", "Co", "Co", "Co", "Co", "Al", "Al", "Al", "Al", "Al", "Al", "Al", "Al", "Al", "Co", "Co", "Co", "Co", "Co", "Co", "Co", "Co", "Co"], "positions_angstrom": [[0.029, 1.264, 5.5], [0.029, 6.309, 5.5], [0.029, 11.354, 5.5], [0.029, 16.399, 5.5], [2.472, 3.974, 5.725], [2.472, 9.019, 5.725], [2.472, 14.064, 5.725], [2.472, 19.108, 5.725], [1.206, 2.541, 6.446], [1.206, 7.586, 6.446], [1.206, 12.631, 6.446], [1.206, 17.676, 6.446], [3.811, 5.145, 6.627], [3.811, 10.19, 6.627], [3.811, 15.234, 6.627], [3.811, 0.1, 6.627], [2.745, 1.667, 7.285], [2.745, 6.712, 7.285], [2.745, 11.757, 7.285], [2.745, 16.802, 7.285], [0.121, 3.818, 7.59], [0.121, 8.863, 7.59], [0.121, 13.908, 7.59], [0.121, 18.953, 7.59], [0.131, 1.307, 8.073], [0.131, 6.352, 8.073], [0.131, 11.396, 8.073], [0.131, 16.441, 8.073], [2.789, 4.288, 8.456], [2.789, 9.333, 8.456], [2.789, 14.378, 8.456], [2.789, 19.423, 8.456], [3.814, 2.564, 9.026], [3.814, 7.609, 9.026], [3.814, 12.653, 9.026], [3.814, 17.698, 9.026], [1.154, 5.08, 9.335], [1.154, 10.125, 9.335], [1.154, 15.17, 9.335], [1.154, 0.035, 9.335], [2.147, 1.83, 9.875], [2.147, 6.874, 9.875], [2.147, 11.919, 9.875], [2.147, 16.964, 9.875], [4.814, 3.781, 10.414], [4.814, 8.826, 10.414], [4.814, 13.871, 10.414], [4.814, 18.916, 10.414], [4.814, 1.258, 10.576], [4.814, 6.303, 10.576], [4.814, 11.348, 10.576], [4.814, 16.393, 10.576], [2.156, 4.314, 11.145], [2.166, 9.391, 11.133], [2.14, 14.427, 11.133], [2.177, 19.434, 11.114], [1.149, 2.546, 11.632], [1.137, 7.606, 11.604], [1.168, 12.636, 11.641], [1.159, 17.641, 11.585], [3.847, 5.06, 11.945], [3.809, 10.175, 11.974], [3.859, 15.106, 11.956], [3.821, 0.053, 11.932], [2.791, 1.778, 12.56], [2.793, 6.806, 12.503], [2.723, 11.869, 12.695], [2.703, 16.851, 12.788], [0.132, 3.76, 12.994], [0.116, 8.872, 12.9], [0.028, 13.776, 12.911], [0.194, 18.966, 12.914], [0.127, 1.214, 13.385], [0.122, 6.288, 13.306], [0.054, 11.364, 13.454], [0.156, 16.363, 13.146], [2.844, 4.235, 13.818], [2.825, 9.354, 13.792], [2.775, 14.408, 13.77], [2.906, 19.442, 13.738], [3.76, 2.476, 14.339], [3.783, 7.612, 14.202], [3.895, 12.858, 14.391], [4.02, 17.8, 14.196], [1.173, 4.999, 14.541], [1.181, 10.123, 14.565], [1.54, 15.731, 14.62], [1.172, -0.138, 14.56], [2.21, 1.522, 15.232], [2.271, 6.643, 15.109], [2.16, 11.822, 15.459], [3.334, 16.466, 15.551], [0.253, 3.449, 15.572], [0.205, 8.519, 15.312], [0.21, 14.247, 15.488], [1.009, 17.8, 15.028], [5.303, 15.383, 17.148], [7.049, 33.365, 16.929], [3.627, 17.686, 17.113], [5.424, 22.154, 16.954], [7.128, 19.895, 17.242], [3.74, 24.417, 17.041], [5.37, 28.89, 17.088], [7.167, 26.67, 16.943], [3.704, 31.141, 17.015], [6.071, 17.666, 17.015], [7.749, 15.447, 17.144], [4.643, 19.891, 16.98], [6.281, 24.435, 17.15], [7.955, 22.156, 17.024], [4.628, 26.59, 17.251], [6.181, 31.153, 17.108], [7.876, 28.957, 17.287], [4.478, 33.379, 17.085], [7.012, 16.571, 19.082], [3.69, 14.324, 19.08], [5.369, 18.81, 19.064], [7.09, 23.259, 19.057], [3.741, 21.039, 19.039], [5.409, 25.508, 19.115], [7.046, 30.044, 19.113], [3.729, 27.768, 19.11], [5.378, 32.28, 19.07], [4.522, 16.576, 19.087], [6.225, 14.316, 19.068], [7.89, 18.785, 19.14], [4.562, 23.261, 19.045], [6.226, 21.045, 19.1], [7.883, 25.518, 19.076], [4.577, 30.038, 19.082], [6.243, 27.765, 19.081], [7.902, 32.274, 19.04], [5.39, 15.44, 21.071], [7.063, 33.378, 21.071], [3.718, 17.683, 21.071], [5.39, 22.167, 21.071], [7.063, 19.925, 21.071], [3.718, 24.409, 21.071], [5.39, 28.893, 21.071], [7.063, 26.651, 21.071], [3.718, 31.136, 21.071], [6.227, 17.683, 21.071], [7.9, 15.44, 21.071], [4.554, 19.925, 21.071], [6.227, 24.409, 21.071], [7.9, 22.167, 21.071], [4.554, 26.651, 21.071], [6.227, 31.136, 21.071], [7.9, 28.893, 21.071], [4.554, 33.378, 21.071], [7.063, 16.562, 23.064], [3.718, 14.319, 23.064], [5.391, 18.804, 23.064], [7.063, 23.288, 23.064], [3.718, 21.046, 23.064], [5.391, 25.53, 23.064], [7.063, 30.014, 23.064], [3.718, 27.772, 23.064], [5.391, 32.257, 23.064], [4.554, 16.562, 23.064], [6.227, 14.319, 23.064], [7.9, 18.804, 23.064], [4.554, 23.288, 23.064], [6.227, 21.046, 23.064], [7.9, 25.53, 23.064], [4.554, 30.014, 23.064], [6.227, 27.772, 23.064], [7.9, 32.257, 23.064]]}, "structure_relaxed_by_DFT": {"cell_angstrom": [[5.018, 0.0, 0.0], [0.0, 20.179, 0.0], [0.0, 0.0, 28.564]], "elements": ["O", "O", "O", "O", "O", "O", "O", "O", "Hf", "Hf", "Hf", "Hf", "Hf", "Hf", "Hf", "Hf", "O", "O", "O", "O", "O", "O", "O", "O", "O", "O", "O", "O", "O", "O", "O", "O", "Hf", "Hf", "Hf", "Hf", "Hf", "Hf", "Hf", "Hf", "O", "O", "O", "O", "O", "O", "O", "O", "O", "O", "O", "O", "O", "O", "O", "O", "Hf", "Hf", "Hf", "Hf", "Hf", "Hf", "Hf", "Hf", "O", "O", "O", "O", "O", "O", "O", "O", "O", "O", "O", "O", "O", "O", "O", "O", "Hf", "Hf", "Hf", "Hf", "Hf", "Hf", "Hf", "Hf", "O", "O", "O", "O", "O", "O", "O", "O", "Al", "Al", "Al", "Al", "Al", "Al", "Al", "Al", "Al", "Co", "Co", "Co", "Co", "Co", "Co", "Co", "Co", "Co", "Al", "Al", "Al", "Al", "Al", "Al", "Al", "Al", "Al", "Co", "Co", "Co", "Co", "Co", "Co", "Co", "Co", "Co", "Al", "Al", "Al", "Al", "Al", "Al", "Al", "Al", "Al", "Co", "Co", "Co", "Co", "Co", "Co", "Co", "Co", "Co", "Al", "Al", "Al", "Al", "Al", "Al", "Al", "Al", "Al", "Co", "Co", "Co", "Co", "Co", "Co", "Co", "Co", "Co"], "positions_angstrom": [[0.029, 1.264, 5.5], [0.029, 6.309, 5.5], [0.029, 11.354, 5.5], [0.029, 16.399, 5.5], [2.472, 3.974, 5.725], [2.472, 9.019, 5.725], [2.472, 14.064, 5.725], [2.472, 19.108, 5.725], [1.206, 2.541, 6.446], [1.206, 7.586, 6.446], [1.206, 12.631, 6.446], [1.206, 17.676, 6.446], [3.811, 5.145, 6.627], [3.811, 10.19, 6.627], [3.811, 15.234, 6.627], [3.811, 0.1, 6.627], [2.745, 1.667, 7.285], [2.745, 6.712, 7.285], [2.745, 11.757, 7.285], [2.745, 16.802, 7.285], [0.121, 3.818, 7.59], [0.121, 8.863, 7.59], [0.121, 13.908, 7.59], [0.121, 18.953, 7.59], [0.131, 1.307, 8.073], [0.131, 6.352, 8.073], [0.131, 11.396, 8.073], [0.131, 16.441, 8.073], [2.789, 4.288, 8.456], [2.789, 9.333, 8.456], [2.789, 14.378, 8.456], [2.789, 19.423, 8.456], [3.814, 2.564, 9.026], [3.814, 7.609, 9.026], [3.814, 12.653, 9.026], [3.814, 17.698, 9.026], [1.154, 5.08, 9.335], [1.154, 10.125, 9.335], [1.154, 15.17, 9.335], [1.154, 0.035, 9.335], [2.147, 1.83, 9.875], [2.147, 6.874, 9.875], [2.147, 11.919, 9.875], [2.147, 16.964, 9.875], [4.814, 3.781, 10.414], [4.814, 8.826, 10.414], [4.814, 13.871, 10.414], [4.814, 18.916, 10.414], [4.814, 1.258, 10.576], [4.814, 6.303, 10.576], [4.814, 11.348, 10.576], [4.814, 16.393, 10.576], [2.143, 4.335, 11.126], [2.169, 9.394, 11.11], [2.134, 14.434, 11.109], [2.17, 19.443, 11.083], [1.132, 2.547, 11.661], [1.141, 7.593, 11.639], [1.143, 12.633, 11.672], [1.154, 17.641, 11.608], [3.827, 5.078, 11.97], [3.811, 10.153, 11.999], [3.844, 15.121, 11.974], [3.805, 0.066, 11.943], [2.799, 1.803, 12.525], [2.822, 6.839, 12.496], [2.688, 11.831, 12.69], [2.712, 16.874, 12.77], [0.138, 3.784, 12.981], [0.169, 8.903, 12.874], [0.033, 13.812, 12.895], [0.195, 18.988, 12.889], [0.133, 1.242, 13.342], [0.138, 6.31, 13.269], [0.045, 11.41, 13.41], [0.153, 16.382, 13.126], [2.849, 4.253, 13.796], [2.895, 9.346, 13.81], [2.765, 14.413, 13.727], [2.902, 19.457, 13.694], [3.768, 2.501, 14.343], [3.842, 7.6, 14.288], [3.896, 12.892, 14.409], [4.037, 17.826, 14.2], [1.167, 5.023, 14.533], [1.247, 10.19, 14.49], [1.561, 15.746, 14.606], [1.176, -0.111, 14.538], [2.179, 1.558, 15.168], [2.217, 6.683, 15.046], [2.166, 11.88, 15.408], [3.363, 16.467, 15.521], [0.244, 3.471, 15.572], [0.306, 8.584, 15.244], [0.195, 14.288, 15.457], [1.057, 17.81, 14.972], [5.32, 15.394, 17.111], [7.079, 33.373, 16.911], [3.653, 17.691, 17.084], [5.416, 22.177, 16.933], [7.146, 19.904, 17.206], [3.753, 24.453, 16.973], [5.39, 28.912, 17.018], [7.218, 26.684, 16.88], [3.767, 31.147, 16.991], [6.094, 17.676, 16.958], [7.753, 15.447, 17.079], [4.663, 19.901, 16.899], [6.302, 24.463, 17.095], [7.954, 22.172, 16.961], [4.65, 26.624, 17.154], [6.24, 31.166, 17.031], [7.919, 28.969, 17.212], [4.502, 33.392, 17.028], [7.031, 16.585, 19.024], [3.713, 14.335, 19.024], [5.39, 18.817, 19.003], [7.1, 23.272, 18.994], [3.755, 21.054, 18.98], [5.419, 25.526, 19.046], [7.074, 30.048, 19.049], [3.751, 27.777, 19.039], [5.413, 32.289, 19.004], [4.54, 16.584, 19.031], [6.249, 14.329, 19.019], [7.916, 18.799, 19.078], [4.567, 23.279, 18.989], [6.231, 21.056, 19.032], [7.899, 25.527, 19.024], [4.604, 30.05, 19.028], [6.26, 27.774, 19.012], [7.935, 32.284, 18.995], [5.407, 15.451, 21.013], [7.08, 33.388, 21.013], [3.735, 17.693, 21.013], [5.407, 22.178, 21.013], [7.08, 19.935, 21.013], [3.735, 24.42, 21.013], [5.407, 28.904, 21.013], [7.08, 26.662, 21.013], [3.735, 31.146, 21.013], [6.244, 17.693, 21.013], [7.916, 15.451, 21.013], [4.571, 19.936, 21.013], [6.244, 24.42, 21.013], [7.916, 22.178, 21.013], [4.571, 26.662, 21.013], [6.244, 31.146, 21.013], [7.916, 28.904, 21.013], [4.571, 33.388, 21.013], [7.08, 16.572, 23.005], [3.735, 14.33, 23.005], [5.407, 18.814, 23.005], [7.08, 23.299, 23.005], [3.735, 21.056, 23.005], [5.407, 25.541, 23.005], [7.08, 30.025, 23.005], [3.735, 27.783, 23.005], [5.407, 32.267, 23.005], [4.571, 16.572, 23.005], [6.244, 14.33, 23.005], [7.916, 18.814, 23.005], [4.571, 23.299, 23.005], [6.244, 21.056, 23.005], [7.916, 25.541, 23.005], [4.571, 30.025, 23.005], [6.244, 27.783, 23.005], [7.916, 32.267, 23.005]]}, "run_times": ["search of a film's placings with PET-MAD (168 atoms): 231 s on 16 vCPUs (AMD EPYC).", "r²SCAN+rVV10 relaxation of a slab, 5 runs (72 to 168 atoms): 58 to 1,189 s each on 16 vCPUs (AMD EPYC, Intel Xeon).", "r²SCAN+rVV10 levels of a slab (168 atoms): 200 s on 16 vCPUs (AMD EPYC)."]}